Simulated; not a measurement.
{"formula": "TiV2Se4", "space_group": "C2/m", "property": "effective masses", "method": {"name": "r²SCAN without spin–orbit coupling or phonons, as the bare bands' conductivity masses, averaged over each edge's carriers at 300 K", "program": "The DFT code and BoltzTraP2 26.3.1", "known_error": "Our tests don't cover masses that fail their checks, or that are from a gap under 0.1 eV."}, "notes": ["Carrier masses, by BoltzTraP2 on the DFT code's bands in r²SCAN without spin–orbit coupling, whose gap is 0.06 eV. They are averaged over the carriers in all of a band edge's valleys at 300 K, with one relaxation time. Below, k is in the reciprocal axes of the conventional cell. The figures in these notes are only a guide, and aren't given as values.", "The remaining notes are on the crystal's structure and ground state.", "r²SCAN can choose the wrong magnetic order, or give one to a crystal that really has none."], "caution": "Some of these results are doubtful; see the notes after them.", "values": {"electron_mass_mₑ": null, "hole_mass_mₑ": null}, "structure": {"cell": {"a": 13.368, "b": 3.697, "c": 6.417, "beta": 118.92}, "sites": [["Ti", "2a", 0, 0, 0], ["V", "4i", 0.2549, 0, 0.2817], ["Se", "4i", 0.117, 0, 0.4508], ["Se", "4i", 0.3694, 0, 0.0324]], "relaxed_in": "r²SCAN", "starting_structure": "a calculated one from the Alexandria database"}, "ground_state": {"method": "r²SCAN", "program": "dft", "energy_above_hull_meV_per_atom": 28, "magnetic_order": "antiferromagnetic"}, "notes_on_the_results": {"notes": ["Electrons, whose edge lies at Γ: 0.77 mₑ along b, 0.89 at 10° from c and 2.22 at 10° from the normal to the bc plane, with a harmonic mean of 1.04. Their density-of-states mass, with all bands and valleys, is 1.03 mₑ. At the edge's own wavevector, the next band of its spin lies 0.29 eV higher. Among the states within 0.1 eV of the edge, that vertical distance falls to about 0.22 eV.", "Holes, whose edge lies at a point near k = (1, 0.33, 0): 1.57 mₑ at 4° from the normal to the ab plane, 3.04 at 4° from a and 3.55 along b, with a harmonic mean of 2.40. Their density-of-states mass, with all bands and valleys, is 5.85 mₑ. At the edge's own wavevector, the next band of its spin lies 0.39 eV lower. Among the states within 0.1 eV of the edge, that vertical distance falls to about 0.01 eV.", "With a gap under 0.1 eV the masses are unsure, since a slight error in the levels could close it, or change a light mass greatly.", "The remaining notes are on the crystal's structure and ground state.", "Against the structure on which the magnetic orders were first compared, the lowest one's relaxation strains the crystal by up to 3.5% and shifts atoms by up to 0.12 Å.", "Calculated moments can open a gap as narrow as this crystal's in one that is really a metal, as r²SCAN's do in TaSe₂, though a real gap may also be wider."]}, "run_times": {"this_property": ["r²SCAN single point with band energies, 6 runs (7 atoms, 768 k-points, spin-polarised): from 29 s (bands at 1 k-point) to 47 s (bands at 320 k-points) on 16 vCPUs (AMD EPYC), summing to 4.0 min.", "BoltzTraP2, band interpolation and Boltzmann transport (7 atoms, 10 bands, 641 irreducible k-points): 11 s on 4 vCPUs (Intel Xeon).", "Together these used 66 vCPU-minutes."]}}